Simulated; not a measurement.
{"formula": "Cu2ScTe3", "space_group": "P2_1/m", "property": "electric field gradients and quadrupole couplings", "method": {"name": "r²SCAN+rVV10", "program": "dft", "known_error": "In our tests on 74 crystals, 83 quadrupole couplings of various elements lay typically 10% from the measured ones, and within 25% four times in five, though small ones can be far off."}, "notes": ["The gradients are for atoms at rest. Vzz is the tensor's principal value of largest size. A coupling is the size of eQVzz/h, for the isotope's tabulated quadrupole moment Q (Stone, IAEA, INDC(NDS)-0833, 2021). A site's number counts its element's sites in the structure's order.", "Spin–orbit coupling is left out, which can move the gradients at and beside Te. In our tests it moved some heavy elements' by next to nothing, and Bi's in Bi₂Se₃ by over half."], "caution": "Some of these results are doubtful; see the notes after them.", "structure": {"cell": {"a": 7.519, "b": 3.97, "c": 10.538, "beta": 104.38}, "sites": [["Cu", "2e", 0.0463, 0.25, 0.4221], ["Cu", "2e", 0.5829, 0.25, 0.0821], ["Sc", "2e", 0.2111, 0.25, 0.702], ["Te", "2e", 0.5846, 0.25, 0.8366], ["Te", "2e", 0.7336, 0.25, 0.5011], ["Te", "2e", 0.945, 0.25, 0.1656]], "relaxed_in": "r²SCAN+rVV10", "starting_structure": "a calculated one from the Alexandria database"}, "values": {"sites": {"Cu1": {"Vzz_1e21_V_per_m2": -1.11, "asymmetry": 0.05, "Vzz_axis": "along c", "isotope": "63Cu", "quadrupole_coupling_size_MHz": 5.92, "highest_NQR_line_MHz": 2.96}, "Cu2": {"Vzz_1e21_V_per_m2": -2.22, "asymmetry": 0.65, "Vzz_axis": "at 69° to its shortest bond (to Te)", "isotope": "63Cu", "quadrupole_coupling_size_MHz": 11.8, "highest_NQR_line_MHz": 6.31}, "Sc": {"Vzz_1e21_V_per_m2": 0.28, "asymmetry": 0.77, "isotope": "45Sc", "quadrupole_coupling_size_MHz": 1.46, "highest_NQR_line_MHz": 0.293}, "Te1": {"Vzz_1e21_V_per_m2": -28.4, "asymmetry": 0.76}, "Te2": {"Vzz_1e21_V_per_m2": -19.8, "asymmetry": 0.5}, "Te3": {"Vzz_1e21_V_per_m2": 21.3, "asymmetry": 0.3}}}, "ground_state": {"method": "r²SCAN+rVV10", "program": "dft", "energy_above_hull_meV_per_atom": 32, "magnetic_order": "none"}, "notes_on_the_results": {"notes": ["By Löwdin's projections, Cu1's d orbitals hold 9.75 electrons, and dxy + dx²−y² − (dxz + dyz)/2 − dz² is −0.02, with z along the axis of Vzz; Cu2's d orbitals hold 9.74 electrons, and dxy + dx²−y² − (dxz + dyz)/2 − dz² is −0.05, with z along the axis of Vzz. These counts move charge from anions to cations, so they compare only between sites with like neighbours, and to about 0.03 electron. A positive imbalance makes Vzz more positive, but uneven p orbitals, which aren't counted, often outweigh it.", "At Sc, Te1, Te2 and Te3, a coarser mesh of k-points may change the gradient by up to a quarter, or by 0.04 × 10²¹ V/m² where it is small.", "The remaining notes are on the crystal's structure and ground state.", "Another structure of this formula, one from Alexandria in space group C2/m, lies 23 meV per atom below the crystal."]}, "run_times": {"this_property": ["r²SCAN+rVV10 single point with electric field gradients, 2 runs (12 atoms): 25 s (630 k-points) and 44 s (320 k-points) on 16 vCPUs.", "r²SCAN+rVV10 single point (12 atoms, 320 k-points): 18 s on 16 vCPUs (AMD EPYC).", "Together these used 23 vCPU-minutes."]}}